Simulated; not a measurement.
{"formula": "CaF2", "space_group": "Fm-3m", "property": "barrier to an ion's migration", "of": {"ion": "F", "charge": -1, "mechanism": "vacancy", "path": "the easiest"}, "method": {"name": "r²SCAN in a supercell, on paths from nudged elastic bands in the learned potential PET-MAD", "program": "The DFT code, with UPET 0.3.1 and ASE 3.30 for the paths", "known_error": "For halide vacancies in seven simple salts in our tests, plain r²SCAN missed measured barriers by about 0.15 eV on average, and made the fluorides' too low."}, "notes": ["The barrier is the least energy, above the lowest form of one isolated vacancy, at which the hops that were found join into an endless path. The energy to make the vacancy, its binding to other defects, and zero-point motion are left out.", "The supercell has 48 atoms and repeats every 9.4 Å, with the crystal's lattice held. The vacancy is made by removing F⁻, against a uniform background charge, so no polaron goes with it.", "The potential's own values, the neighbours at the saddle and the size corrections come from structures that the learned potential PET-MAD relaxed and DFT didn't. The potential was trained on r²SCAN, and has no notion of charge.", "Each energy has its own size correction, for the strain between the defect and its periodic copies, which the potential finds in a cell of 192 atoms.", "The search follows a limited number of forms and hops, and can miss a lower path.", "Fixed settings of the search for hops, unless a run says otherwise: BFGS relaxes the defect's forms to 0.015 eV/Å or for 150 steps, whichever comes first. A band starts with 5 to 9 images between its ends, and has springs of 1 eV/Å² and the improved tangent. FIRE moves it to 0.3 eV/Å or for 25 steps, and then, with its top image climbing and looser limits for the others, to 0.04 eV/Å or for 80 steps. A band that passes a resting place is split there. A top image that hasn't settled is then moved on its own, by BFGS. A hop is given up if its ends relax to other places, if over 0.12 eV/Å is left on its top image, or if an atom jumps over 2.2 Å between images. In a larger cell BFGS relaxes each form and saddle to 0.01 eV/Å or for 110 steps, with a saddle kept from moving along its band. Any band still running 120 minutes into the search is stopped, and so is any relaxation at 180 minutes.", "Fixed settings of DFT's correction of a hop: it takes up to 10 quasi-Newton steps, which start from the potential's force constants and move no atom over 0.2 Å. They end once the next is predicted to change the energy by under 0.02 eV, or 0.06 after the last that is allowed, and that change is added. A saddle whose first forces reach 0.15 eV/Å (rms) is also tested by a step off it.", "The remaining notes are on the crystal's structure and ground state.", "The gap of a halide in r²SCAN is typically 25 to 35% too narrow, by our tests."], "caution": "Some of these results are doubtful; see the notes after them.", "values": {"barrier_eV": 0.28, "path_crosses_the_crystal": "in all three directions", "hops_calculated_in_DFT": [{"between": "two F sites", "length_Å": 2.72, "direction": "along ⟨100⟩", "saddle_above_the_lowest_form_eV": 0.28}], "neighbours_of_the_moving_ion": {"at_the_limiting_saddle": "2 Ca at 2.15 Å and 8 F at 2.97 to 3.00 Å", "nearest_other_atom_there": "Ca at 3.38 Å", "nearest_Ca_there_had_they_not_moved": "1.92 Å", "nearest_Ca_when_it_is_on_its_lattice_site": "4 at 2.36 Å"}, "size_correction_in_the_barrier_eV": -0.07, "by_the_learned_potential_alone": {"barrier_eV": 0.28, "energies_along_the_limiting_hop_without_size_correction_eV": [0.0, 0.11, 0.28, 0.35, 0.29, 0.13, 0.0], "limiting_hop_bows_by_Å": 0.0}}, "structure": {"cell": {"a": 5.439}, "sites": [["Ca", "4a", 0, 0, 0], ["F", "8c", 0.25, 0.25, 0.25]], "relaxed_in": "r²SCAN", "starting_structure": "a measured one from the Crystallography Open Database"}, "ground_state": {"method": "r²SCAN", "program": "dft", "energy_above_hull_meV_per_atom": 0, "magnetic_order": "none"}, "notes_on_the_results": {"notes": ["For the vacancy and the saddle, DFT's energy is that of a structure which the potential relaxed and DFT didn't, since DFT's forces on it were already small.", "On the potential's vacancy and saddle, r²SCAN found forces of 0.04 eV/Å (rms), so small that the energy to be gained by relaxing was only estimated.", "In the supercell the potential has 0.35 eV for the saddle that limits its own easiest path, and on the same structures, with no atom moved, a second potential, PET-OMat, has 0.41 eV.", "The remaining notes are on the crystal's structure and ground state.", "Only estimates put some other structures of this formula higher, so one may still be lower. They rest partly on a stored DFT result in the DFT code's r²SCAN+rVV10, shifted by a fit to the scale of the DFT code's r²SCAN, and partly on a structure that a learned potential relaxed, and DFT didn't."]}, "run_times": {"this_property": ["The learned potential PET-MAD, relaxations and nudged elastic bands for a vacancy's hops (47 atoms, at least 2 paths, minima and saddles relaxed again with 191 atoms): 68 s on 16 vCPUs (Intel Xeon).", "The learned potential PET-MAD, finite-difference Hessian to precondition DFT's steps, 2 runs (47 atoms): 68 to 70 s each on 4 vCPUs (AMD EPYC).", "r²SCAN single point, 2 runs (47 atoms, 1 k-point, charged cell): 15 to 40 s each on 4 vCPUs (Intel Xeon).", "Together these used 31 vCPU-minutes."]}}